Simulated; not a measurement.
{"formula": "FeRhAl2", "space_group": "P4/mmm", "property": "orbital make-up of the electronic states", "method": {"name": "r²SCAN, with Löwdin's projections of the states", "program": "our DFT code", "known_error": "In our tests on 61 crystals, our DFT code and VASP agreed within 0.05 eV on a centre and 1 point on a share nine times in ten, but another choice of orbitals often changes a share by 10 to 60% of itself, and typically moves a centre by 0.1 eV, or by 0.3 for an early metal's d and 0.7 for a metal's p."}, "notes": ["Our DFT code projects the states on free atoms' orbitals, made orthogonal by Löwdin's method, and our own script averages over energy, so counts and shares are approximate.", "A shell's centre is the mean energy of the middle 80% of its filled states, over all its element's atoms, and its marks are the means around their 10% and 90% points. Its count includes its share of the bonds, so a formally empty shell has one too.", "Energies are from the Fermi level, and states are counted down to −12 eV, or −17 for Al 3p. A shell may have gaps between its marks, so its centre is a mean and needn't be a level. Weight in a distant band can pull a mark far out, and the centre too.", "Densities of states are of both spins, and are converged to about 5%, except beside narrow peaks and in dips. Those at the Fermi level are averaged over about 0.1 eV, so beside a steep edge they take in its tail.", "The rest of the states lies in shells that aren't named, such as most elements' outer s, or in no orbital, as between the atoms. Most metals' empty p shells aren't projected on, so their neighbours' counts and shares take in part of that weight.", "The remaining notes are on the crystal's structure and ground state.", "r²SCAN puts the magnetic metals Cr, Fe and Co too low in energy beside many of their compounds, so one that has been made can seem unstable, most of all where that element is among its competing phases.", "r²SCAN can give a metal moments that are too large, or that the real one lacks, and can choose the wrong order."], "structure": {"cell": {"a": 4.255, "c": 2.85}, "sites": [["Fe", "1a", 0, 0, 0], ["Rh", "1c", 0.5, 0.5, 0], ["Al", "2e", 0, 0.5, 0.5]], "relaxed_in": "r²SCAN", "starting_structure": "a calculated one from the Open Quantum Materials Database"}, "values": {"filled_shells": {"Fe 3d": {"electrons_per_atom": 6.9, "centre_eV": -2.32, "lower_mark_eV": -4.4, "upper_mark_eV": -0.7}, "Rh 4d": {"electrons_per_atom": 8.5, "centre_eV": -3.31, "lower_mark_eV": -5.6, "upper_mark_eV": -1.4}, "Al 3p": {"electrons_per_atom": 2.2, "centre_eV": -4.25, "lower_mark_eV": -7.9, "upper_mark_eV": -1.1}}, "states_at_the_fermi_level_per_eV_per_atom": 0.4, "mean_states_per_eV_per_atom_in_ranges_from_the_fermi_level": {"−1.5 to 0 eV": 0.64, "−0.3 to 0 eV": 0.34, "0 to 0.3 eV": 0.44, "0 to 1.5 eV": 0.44}, "shares_at_the_fermi_level_percent": {"Fe 3d": 57, "Al 3p": 22, "Rh 4d": 11, "the rest": 10}, "states_at_the_fermi_level_per_eV_per_atom_of_its_element": {"Fe 3d": 0.92, "Rh 4d": 0.17, "Al 3p": 0.17}}, "ground_state": {"method": "r²SCAN", "program": "our DFT code", "energy_above_hull_meV_per_atom": 45, "magnetic_order": "antiferromagnetic"}, "notes_on_the_results": {"notes": ["Within 1.5 eV of the Fermi level the density of states, per eV and atom and averaged over about 0.1 eV, is highest (1.03) at −1.05 eV. Within 1.5 eV of the Fermi level it is lowest (0.26) at +0.95 eV.", "The remaining notes are on the crystal's structure and ground state.", "Another structure of this formula, one from the Materials Project in space group I4/mmm, lies 14 meV per atom below the crystal."]}, "run_times": {"this_property": ["Our DFT code, r²SCAN single point with density of states (8 atoms, 432 k-points, 2,783-point k-mesh for the density of states, spin-polarised): 18 s on 16 vCPUs (AMD EPYC)."]}}